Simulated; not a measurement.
{"formula": "BaCaMo2O8", "space_group": "I-4m2", "property": "refractive index and optical absorption", "method": {"name": "r²SCAN by independent particles, moved to HSE06's gap, without excitons, local fields, phonons or spin–orbit coupling", "program": "our DFT code", "known_error": "In our tests on 54 crystals with direct gaps over 1.2 eV, it missed the refractive index measured below the gap by 3% on average, while Abbe numbers were about a quarter too high, and absorption near the edge was often only half the measured."}, "notes": ["The onsets share the error of HSE06's gap. In our tests on 35 oxides of early transition metals to which it gave over 4 eV, HSE06's gap was always wider than the measured one, mostly an edge of absorption, by 1.0 eV on average.", "The remaining notes are on the crystal's structure and ground state.", "In a wide-gap oxide of Ti, V, Nb, Ta, Mo or W, the gap in r²SCAN is typically 0 to 15% below the measured edge of absorption, by our tests."], "values": {"refractive_index_at_long_wavelengths": 1.88, "electronic_permittivity": 3.54, "refractive_index_at_589_nm": 1.92, "refractive_index_at_589_nm_by_polarisation": {"across c": 1.88, "along c": 1.99}, "birefringence_at_long_wavelengths": 0.103, "birefringence_at_589_nm": 0.11, "abbe_number": 32, "onset_of_direct_absorption_at_1_per_μm_eV": 5.45, "onset_above_band_gap_eV": 0.13, "onset_of_direct_absorption_at_10_per_μm_eV": 5.86, "direct_absorption_at_589_nm_per_μm": 0, "efficiency_of_an_ideal_solar_cell_0.5_μm_thick_by_direct_absorption_percent": 0.0}, "structure": {"cell": {"a": 7.733, "c": 6.872}, "sites": [["Ba", "2a", 0, 0, 0], ["Ca", "2c", 0, 0.5, 0.25], ["Mo", "2b", 0, 0, 0.5], ["Mo", "2d", 0, 0.5, 0.75], ["O", "8i", 0.1852, 0, 0.6524], ["O", "8i", 0.3255, 0, 0.0848]], "relaxed_in": "r²SCAN", "starting_structure": "a calculated one from the Alexandria database"}, "ground_state": {"method": "r²SCAN", "program": "our DFT code", "energy_above_hull_meV_per_atom": 84, "magnetic_order": "none"}, "repeats": [{"of": "an absorption spectrum", "report": ["Optical spectrum by independent particles, in VASP with r²SCAN, on the structure that r²SCAN relaxed in our DFT code, without excitons, local fields, phonons or spin–orbit coupling. It takes from our DFT code what the highest bands add to ε₁. VASP's own direct gap at our DFT code's k-point is 4.31 eV, against 4.32 in our DFT code. VASP's spectrum is moved to the first run's gaps in HSE06, which weren't repeated here.", "It gives: Kane energy of the transition across the least direct gap, 0.00 eV; photon energy at which absorption reaches 1 per μm, 5.47 eV; height of the onset of absorption above the band gap, 0.14 eV; absorption coefficient at 589 nm, 0.00 per μm; spread of the onset of absorption between polarisations, 0.20 eV; refractive index at 589 nm, 1.92; birefringence at 589 nm, 0.111; electronic permittivity by independent particles, 3.55; Abbe number, 32.5; long-wave birefringence by independent particles, 0.103; limiting solar efficiency of a film 500 nm thick, 0.0%."]}], "notes_on_the_results": {"notes": ["Every transition is moved up by 1.07 eV, which makes the least direct gap 5.39 eV, as in HSE06. The band gap in HSE06 is 5.33 eV, and without phonons nothing is absorbed between the two.", "The transition across r²SCAN's least direct gap, at Γ, is forbidden or nearly so: its Kane energy 2|p|²/m is under 0.01 eV. The first transition at that point whose mean Kane energy is 1 eV or more lies 0.31 eV higher.", "Some polarisation reaches 1 per μm at 5.44 eV, and at 5.66 eV all of them do, a spread of 0.22 eV. By axis, it is first reached at 5.44 eV across c and 5.66 eV along c.", "Up to 12 eV, the mean ε₂, smoothed by 0.1 eV, has peaks of 7.4 at 6.3 eV, 5.2 at 8.7 eV and 6.4 at 9.5 eV."]}, "run_times": {"this_property": ["Our DFT code, HSE06 single point with band energies (12 atoms, 3×3×3 k-mesh, bands at 4 k-points): 12 s on 16 vCPUs (AMD EPYC).", "Our DFT code, r²SCAN single point with independent-particle optics (12 atoms, 5×5×5 k-mesh, 110 bands, k·p interpolation between the k-points): 52 s on 4 vCPUs (AMD EPYC).", "Our DFT code, r²SCAN single point with independent-particle optics (12 atoms, 5×5×5 k-mesh, 1 k-point for the optics, 44 empty bands): 18 s on 4 vCPUs (AMD EPYC).", "Together these used 7.9 vCPU-minutes."]}}